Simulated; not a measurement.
{"formula": "NbV2B", "space_group": "Cmcm", "property": "orbital make-up of the electronic states", "method": {"name": "r²SCAN, with Löwdin's projections of the states", "program": "our DFT code", "known_error": "In our tests on 61 crystals, our DFT code and VASP agreed within 0.05 eV on a centre and 1 point on a share nine times in ten, but another choice of orbitals often changes a share by 10 to 60% of itself, and typically moves a centre by 0.1 eV, or by 0.3 for an early metal's d and 0.7 for a metal's p."}, "notes": ["Our DFT code projects the states on free atoms' orbitals, made orthogonal by Löwdin's method, and our own script averages over energy, so counts and shares are approximate.", "A shell's centre is the mean energy of the middle 80% of its filled states, over all its element's atoms, and its marks are the means around their 10% and 90% points. Its count includes its share of the bonds, so a formally empty shell has one too.", "Energies are from the Fermi level, and states are counted down to −17 eV. A shell may have gaps between its marks, so its centre is a mean and needn't be a level. Weight in a distant band can pull a mark far out, and the centre too.", "Densities of states are of both spins, and are converged to about 5%, except beside narrow peaks and in dips. Those at the Fermi level are averaged over about 0.1 eV, so beside a steep edge they take in its tail.", "The rest of the states lies in shells that aren't named, such as most elements' outer s, or in no orbital, as between the atoms. Most metals' empty p shells aren't projected on, so their neighbours' counts and shares take in part of that weight."], "structure": {"cell": {"a": 3.183, "b": 8.94, "c": 7.033}, "sites": [["Nb", "4c", 0, 0.048, 0.25], ["V", "8f", 0, 0.3475, 0.0548], ["B", "4c", 0, 0.7613, 0.25]], "relaxed_in": "r²SCAN", "starting_structure": "a calculated one from the Alexandria database"}, "values": {"filled_shells": {"Nb 4d": {"electrons_per_atom": 4.3, "centre_eV": -1.96, "lower_mark_eV": -4.6, "upper_mark_eV": -0.6}, "V 3d": {"electrons_per_atom": 3.8, "centre_eV": -1.56, "lower_mark_eV": -3.9, "upper_mark_eV": -0.4}, "B 2p": {"electrons_per_atom": 2.7, "centre_eV": -2.81, "lower_mark_eV": -4.5, "upper_mark_eV": -0.8}}, "states_at_the_fermi_level_per_eV_per_atom": 0.68, "mean_states_per_eV_per_atom_in_ranges_from_the_fermi_level": {"−1.5 to 0 eV": 1.15, "−0.3 to 0 eV": 0.59, "0 to 0.3 eV": 0.72, "0 to 1.5 eV": 0.58}, "shares_at_the_fermi_level_percent": {"V 3d": 74, "Nb 4d": 16, "B 2p": 4, "the rest": 6}, "states_at_the_fermi_level_per_eV_per_atom_of_its_element": {"Nb 4d": 0.43, "V 3d": 1.0, "B 2p": 0.11}}, "ground_state": {"method": "r²SCAN", "program": "our DFT code", "energy_above_hull_meV_per_atom": 63, "magnetic_order": "none"}, "notes_on_the_results": {"notes": ["Within 1.5 eV of the Fermi level the density of states, per eV and atom and averaged over about 0.1 eV, is highest (1.58) at −0.50 eV. It stays above half of that from −2.03 to −0.28 eV, which reaches beyond those 1.5 eV. Within 1.5 eV of the Fermi level it is lowest (0.39) at +0.60 eV."]}, "run_times": {"this_property": ["Our DFT code, r²SCAN single point with density of states (8 atoms, 720 k-points, 4,840-point k-mesh for the density of states): 19 s on 16 vCPUs (AMD EPYC)."]}}